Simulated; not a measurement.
{"title": "The residual resistivity of RhSi (B20) with vacancies on sites of Rh, 6.2 for each 100 of all its sites, which is 12% of its Rh sites", "composition, at.%": {"Si": 53.3, "Rh": 46.7}, "the perfect crystal": "RhSi (B20), P2_13 (198)", "series": ["The residual resistivity of RhSi (B20) with vacancies on sites of Rh", "The residual resistivity of RhSi (B20) with defects, about 6 for each 100 of all the crystal's sites", "The residual resistivity of silicides with vacancies on sites of the other element, about 6 for each 100 of all the crystal's sites"], "method": "The Kubo–Greenwood formula, summed by our own script on the levels and velocities of plane-wave PAW DFT in VASP 6.6.1, in r²SCAN, PBEsol and LDA, all on structures that PBEsol relaxed at 400 eV on 2×2×2 k-points. Each method has one self-consistent run on each cell, on 8 other inequivalent k-points, at 400 eV, with a Gaussian smearing of 0.1 eV and the PBE PAW datasets Si and Rh. The runs have no spin, and no moments were tried. A periodic cell conducts perfectly by itself, so each one's conductivity, as a mean over directions, was summed with an added scattering rate η of 0.1 to 0.5 eV (a Lorentzian's half width), and fitted to 1/(ρ + aη) + cη. The result is the cells' mean ρ, and the extrapolation is our own. The atoms are at rest, so it leaves out phonons, as well as grain boundaries, surfaces, spin–orbit coupling and localisation beyond the cell.", "structures found by": "Three supercells of different shapes each had 96 Si and 96 Rh sites. In each, 12 random Rh atoms were taken out. Each cell was shaken and relaxed on the learned potential PET-MAD, and PBEsol then relaxed its atoms and its cell. The disorder is frozen in, and wasn't annealed. We didn't calculate whether the crystal would hold so much, or would hold it in this form, so a real film may instead have other defects, clusters or a second phase.", "our tests": "We compared about 680 of our results with about 3 defects for each 100 sites, in PBEsol, with the dilute limit by another method and program, which they needn't match exactly. In hosts with ample carriers, about 530 defects with no spin gave a median of 0.99 times that limit, with four fifths between 0.78 and 1.22 times, and all between 0.3 and 2.5. Another 70 weak scatterers, whose limit is under 5 µΩ·cm, gave 0.8 to 2.3 times, and 34 that were run with spin 0.2 to 1.9. In semimetals and other hosts with few carriers, 46 gave 0.1 to 3.3 times. That leaves out the cases that we call unresolved and ten whose guests lay in another place, and no larger amount was compared. The functionals share these errors, so their spread is no bound on them.", "lab check": "This method narrowly passed its lab check on crystals. r²SCAN (or PBEsol, for three with moments) was off by a factor of 1.32 on average, where our limit for passing is 1.35, against the measured residual resistivities of 21 crystals with 2 to 26% of vacancies or solutes. It gave 0.6 to 1.3 times the measured value, but 3.5 times for one nitride whose perfect crystal is unstable. It put in the right order all ten pairs that differ only in amount, and whose measured values differ by over 20%. None had interstitials or exchanged atoms, and none was of NiAl, TiN, Ru, Mo, Rh or Ir.", "doubts": ["The perfect crystal should give zero, but gives 50 µΩ·cm in r²SCAN, 56 µΩ·cm in PBEsol and 54 µΩ·cm in LDA, as the fit can take low transitions between a crystal's own bands for scattering. This value may be too high by about as much.", "Some of these results are doubtful; see the notes after them."], "results": {"r²SCAN": {"the residual resistivity, in µΩ·cm": 344, "the same from each cell alone, µΩ·cm": [319, 376, 338], "the same from η of 0.2 to 0.6 eV, µΩ·cm": 361, "the same for the perfect crystal, which should give zero, µΩ·cm": 49.9, "states at the Fermi level, per eV and atom": 0.2, "the perfect crystal's states there": 0.13}, "PBEsol": {"the residual resistivity, in µΩ·cm": 339, "the same from each cell alone, µΩ·cm": [322, 367, 330], "the same from η of 0.2 to 0.6 eV, µΩ·cm": 355, "the same for the perfect crystal, which should give zero, µΩ·cm": 55.9, "states at the Fermi level, per eV and atom": 0.21, "the perfect crystal's states there": 0.14}, "LDA": {"the residual resistivity, in µΩ·cm": 338, "the same from each cell alone, µΩ·cm": [321, 364, 327], "the same from η of 0.2 to 0.6 eV, µΩ·cm": 353, "the same for the perfect crystal, which should give zero, µΩ·cm": 54.3, "states at the Fermi level, per eV and atom": 0.21, "the perfect crystal's states there": 0.14}}, "the methods' range, as % of their mean": 2, "the resistivity over the number of defects for each 100 of all the sites, µΩ·cm": {"r²SCAN": 55, "PBEsol": 54, "LDA": 54}, "each element's rough share of the states at the Fermi level within the atoms' spheres, in r²SCAN, %": {"Si": 16, "Rh": 84}, "the relaxed cells, in PBEsol": {"density, g/cm³": 7.84, "the perfect crystal's density, g/cm³": 8.51, "swelling over the perfect crystal with as many sites, % by volume (unsure by 0.5 points or more)": -2.1, "the largest principal strain of any cell against the perfect crystal, at equal volumes, % (unsure by up to 2 points)": 0.2, "rms move of the atoms from their sites, Å": 0.11, "shortest and typical distance from an atom of the first element to the nearest of the second, Å": {"Rh–Rh": [2.78, 2.84], "Rh–Si": [2.33, 2.41], "Si–Si": [2.45, 2.81]}}, "the first cell": {"vectors, Å": [[-0.002, -9.288, -9.302], [-0.002, -9.268, 9.282], [-13.944, -0.003, 0.0]], "atoms, Å": [["Si", -8.56, -12.3, 3.03], ["Si", -7.67, -10.84, 0.71], ["Si", -6.25, -13.18, 1.57], ["Si", -5.33, -9.9, 3.97], ["Si", -8.56, -7.66, -1.55], ["Si", -7.71, -6.25, -3.9], ["Si", -6.23, -8.52, -3.06], ["Si", -5.47, -5.61, -0.59], ["Si", -8.51, -7.66, 3.04], ["Si", -7.6, -6.27, 0.69], ["Si", -6.24, -8.32, 1.56], ["Si", -5.32, -5.34, 3.98], ["Si", -8.52, -7.76, 7.62], ["Si", -7.64, -6.18, 5.42], ["Si", -6.29, -8.59, 6.26], ["Si", -5.43, -14.61, -0.81], ["Si", -8.59, -3.13, -1.54], ["Si", -7.64, -10.81, 5.4], ["Si", -6.25, -3.89, -3.01], ["Si", -5.33, -9.89, 8.53], ["Si", -8.54, -3.06, 3.04], ["Si", -7.74, -1.58, 0.69], ["Si", -6.24, -3.9, 1.5], ["Si", -5.36, -10.02, -5.41], ["Si", -8.52, -12.45, -1.66], ["Si", -7.69, -10.86, -3.91], ["Si", -6.28, -13.3, -3.06], ["Si", -5.39, -10.03, -0.72], ["Si", -8.54, -7.7, -6.27], ["Si", -7.71, -15.47, 0.68], ["Si", -6.19, -8.63, -7.82], ["Si", -5.39, -5.39, -5.38], ["Si", -3.94, -12.33, 3.05], ["Si", -3.05, -10.88, 0.74], ["Si", -1.55, -13.22, 1.56], ["Si", -0.78, -10.01, 3.91], ["Si", -3.89, -7.66, -1.54], ["Si", -3.03, -6.19, -3.86], ["Si", -1.61, -8.55, -3.05], ["Si", -0.82, -5.34, -0.75], ["Si", -4.03, -7.66, 2.99], ["Si", -3.17, -6.29, 0.81], ["Si", -1.58, -8.54, 1.64], ["Si", -0.76, -5.37, 3.92], ["Si", -3.99, -16.99, -1.56], ["Si", -3.14, -6.15, 5.33], ["Si", -1.62, -8.53, 6.21], ["Si", -0.67, -14.59, -0.72], ["Si", -3.94, -3.14, -1.63], ["Si", -3.12, -10.77, 5.32], ["Si", -1.69, -3.97, -3.0], ["Si", -0.78, -0.74, -0.71], ["Si", -4.0, -3.08, 3.08], ["Si", -3.12, -1.53, 0.64], ["Si", -1.65, -3.91, 1.57], ["Si", -0.74, -10.02, -5.4], ["Si", -3.91, -12.34, -1.59], ["Si", -3.08, -10.88, -3.91], ["Si", -1.56, -13.19, -3.09], ["Si", -0.72, -10.03, -0.72], ["Si", -3.92, -7.7, -6.21], ["Si", -3.11, -15.5, 0.69], ["Si", -1.58, -8.54, -7.72], ["Si", -0.73, -14.61, 3.87], ["Si", -13.18, -12.32, 3.05], ["Si", -12.29, -10.96, 0.7], ["Si", -11.01, -13.05, 1.43], ["Si", -10.01, -9.96, 3.85], ["Si", -13.21, -7.69, -1.57], ["Si", -12.35, -6.25, -3.9], ["Si", -10.89, -8.55, -3.02], ["Si", -9.94, -5.34, -0.66], ["Si", -13.12, -7.76, 2.98], ["Si", -12.37, -6.23, 0.72], ["Si", -10.95, -8.62, 1.64], ["Si", -10.01, -5.35, 3.9], ["Si", -13.23, -7.72, 7.67], ["Si", -12.34, -6.22, 5.34], ["Si", -10.87, -8.57, 6.21], ["Si", -10.05, -14.63, -0.78], ["Si", -13.23, -3.08, -1.61], ["Si", -12.38, -10.86, 5.36], ["Si", -10.87, -3.92, -3.08], ["Si", -10.03, -10.01, 8.51], ["Si", -13.18, -3.06, 3.03], ["Si", -12.35, -1.61, 0.72], ["Si", -10.8, -3.97, 1.53], ["Si", -10.03, -10.01, -5.41], ["Si", -13.18, -12.32, -1.38], ["Si", -12.36, -10.9, -3.89], ["Si", -10.88, -13.16, -3.05], ["Si", -10.03, -10.03, -0.7], ["Si", -13.21, -7.69, -6.26], ["Si", -12.37, -15.39, 0.63], ["Si", -10.91, -8.54, -7.75], ["Si", -10.03, -14.63, 3.86], ["Rh", -5.34, -10.91, 1.61], ["Rh", -6.25, -12.28, 3.95], ["Rh", -7.63, -9.95, 3.0], ["Rh", -8.7, -13.24, 0.56], ["Rh", -5.28, -6.33, -2.88], ["Rh", -7.64, -5.36, -1.6], ["Rh", -8.65, -8.61, -3.99], ["Rh", -6.25, -7.6, 3.95], ["Rh", -7.56, -5.24, 2.88], ["Rh", -8.53, -8.56, 0.67], ["Rh", -5.33, -6.31, 6.29], ["Rh", -6.33, -16.87, -0.71], ["Rh", -8.56, -8.61, 5.37], ["Rh", -5.34, -10.82, 6.29], ["Rh", -6.41, -2.91, -0.68], ["Rh", -8.6, -13.23, 5.31], ["Rh", -5.29, -1.6, 1.56], ["Rh", -6.24, -12.31, -5.3], ["Rh", -7.66, -9.98, -6.31], ["Rh", -5.29, -11.03, -3.02], ["Rh", -6.34, -12.36, -0.73], ["Rh", -7.55, -9.87, -1.65], ["Rh", -8.58, -13.26, -3.96], ["Rh", -5.3, -15.66, 1.62], ["Rh", -6.28, -7.66, -5.31], ["Rh", -7.66, -14.6, 2.96], ["Rh", -8.61, -17.93, 0.55], ["Rh", -0.59, -10.98, 1.7], ["Rh", -1.68, -12.31, 3.96], ["Rh", -3.04, -9.93, 3.01], ["Rh", -3.96, -13.24, 0.68], ["Rh", -0.77, -6.25, -2.98], ["Rh", -1.67, -7.59, -0.65], ["Rh", -3.94, -8.61, -3.94], ["Rh", -0.72, -6.26, 1.68], ["Rh", -1.78, -7.62, 4.02], ["Rh", -3.11, -5.29, 3.02], ["Rh", -4.06, -8.55, 0.67], ["Rh", -0.63, -6.31, 6.3], ["Rh", -1.75, -16.89, -0.64], ["Rh", -3.02, -14.52, -1.77], ["Rh", -0.73, -10.91, 6.29], ["Rh", -1.72, -3.07, -0.71], ["Rh", -3.03, -9.88, 7.61], ["Rh", -3.99, -3.99, -3.89], ["Rh", -0.71, -1.66, 1.62], ["Rh", -1.76, -12.28, -5.32], ["Rh", -3.04, -9.91, -6.4], ["Rh", -4.06, -4.09, 0.59], ["Rh", -0.71, -10.91, -3.03], ["Rh", -1.57, -12.32, -0.65], ["Rh", -3.02, -9.99, -1.58], ["Rh", -0.64, -15.47, 1.57], ["Rh", -1.6, -7.65, -5.37], ["Rh", -3.05, -14.62, 3.0], ["Rh", -9.99, -10.89, 1.6], ["Rh", -10.96, -12.16, 3.96], ["Rh", -9.99, -6.27, -3.02], ["Rh", -10.93, -7.66, -0.64], ["Rh", -12.32, -5.34, -1.62], ["Rh", -13.24, -8.58, -3.92], ["Rh", -9.91, -6.23, 1.62], ["Rh", -10.9, -7.69, 3.93], ["Rh", -12.29, -5.35, 3.0], ["Rh", -13.26, -8.65, 0.73], ["Rh", -9.92, -15.54, -3.01], ["Rh", -10.97, -16.93, -0.77], ["Rh", -12.29, -14.49, -1.64], ["Rh", -13.25, -8.64, 5.19], ["Rh", -9.88, -10.89, 6.31], ["Rh", -10.87, -3.05, -0.69], ["Rh", -12.33, -10.0, 7.63], ["Rh", -13.25, -3.99, -3.95], ["Rh", -9.95, -1.71, 1.61], ["Rh", -10.89, -12.29, -5.33], ["Rh", -12.31, -9.99, -6.29], ["Rh", -13.25, -3.94, 0.68], ["Rh", -9.94, -10.96, -2.91], ["Rh", -12.27, -10.04, -1.61], ["Rh", -13.27, -13.23, -4.01], ["Rh", -9.97, -15.58, 1.58], ["Rh", -10.95, -7.63, -5.37], ["Rh", -12.28, -14.52, 2.89], ["Rh", -13.26, -17.85, 0.65]]}, "notes_on_the_results": {"doubts": ["Above about 300 µΩ·cm, localisation and the functionals' too small gaps matter, so the true value may be far higher.", "The perfect crystal has few or slow carriers, which so few k-points sample poorly, so with few or weak defects the value may be off severalfold."]}, "run_times": ["relaxations with the learned potential PET-MAD, and not DFT, 4 runs (180 to 192 atoms): 23 to 40 s each on 4 vCPUs (AMD EPYC, Intel Xeon).", "PBEsol relaxation, in VASP, 4 runs (180 to 192 atoms): 723 to 2,472 s each on 32 vCPUs (AMD EPYC).", "r²SCAN single point with optical matrix elements, in VASP, 6 runs (180 to 192 atoms): 1,293 to 2,299 s each on 32 vCPUs (AMD EPYC, Intel Xeon).", "PBEsol single point with optical matrix elements, in VASP, 6 runs (180 to 192 atoms): 790 to 1,040 s each on 32 vCPUs (AMD EPYC, Intel Xeon).", "LDA single point with optical matrix elements, in VASP, 6 runs (180 to 192 atoms): 865 to 2,494 s each on 32 vCPUs (AMD EPYC, Intel Xeon)."]}